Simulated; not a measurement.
{"property": "how strain changes a hop's barrier", "host": "zinc-blende BN", "formula": "BN", "defect": "an interstitial Ta", "symbol": "Ta_i", "method": "Plane-wave PAW DFT, in a supercell of 256 sites with one k-point away from Γ, Gaussian smearing of 0.01 eV and no symmetry, at 0 K and without vibrations, dispersion or spin–orbit coupling. The starts are the lowest form and the highest saddle of the lowest path for long-range travel that a search with elastic bands had found in r²SCAN, without strain and with an older build. r²SCAN relaxed the atoms to 0.005 eV/Å without strain, and to 0.01 at each strain of the series. The saddle, to twice those forces, came from a minimum-mode search that tested its curvature and order once but not its ends, and was mostly followed by relaxations across that mode and our own Newton steps along it. HSE06 and PBEsol each moved the atoms again, without strain. Each method has its own lattice and elastic constants, and its cutoff's middle is 570 eV in r²SCAN, 510 eV in HSE06 and 510 eV in PBEsol. Each relaxed cell was searched for lower electronic states, with an open shell's net spin held. A strained one starts from the unstrained structure and magnetic order, so another form may come lower under strain. Dipoles come from the stress less the perfect supercell's, averaged over the defect's own symmetry. Charged formation energies have Kumagai and Oba's correction, with r²SCAN's static permittivity and its slope in the strain. Their dipoles take the band edge's own slope, in place of the program's estimated offset. A barrier is a plain difference of energies.", "known_error": "This kind missed its check against measurements. The main methods missed five measured migration volumes, all small, by 93% of their mean size on average. Only one was in a host with a gap, germanium, where r²SCAN has the right sign but over twice the size. No saddle's anisotropy was checked. A migration volume can depend on the supercell's size, mostly in oxides and Ge. In r²SCAN a larger supercell changed 13 of 77 migration volumes by over 10% and 0.5 Å³, with a median of 19% among those. Ten of them were among the 32 in oxides, and two among the five in Ge.", "definitions": "Strain and stress are positive in tension. The conventional cell's a lies along x and its b in the plane of x and y, and tensors are listed as xx, yy, zz, yz, xz and xy. The elastic dipole is minus the formation energy's slope in the strain, with the atoms' chemical potentials fixed. The relaxation volume is that energy's slope in the pressure, where 1 Å³ is 6.24 meV/GPa. It's the crystal's change of volume at a fixed number of sites. An atom's listed neighbours are only its nearest, and may leave out bonds that are over about a tenth longer. A charged defect's values depend on where its electrons go, and have the Fermi level tied to the valence band's top unless they name the conduction band. Where a strain splits either edge, dipoles and slopes take its mean. The barrier is the saddle's energy over the lowest form's, which needn't lie beside it, and leaves out the defect's formation. The migration dipole is the saddle's less the mean over the lowest form's orientations, and a positive migration volume means that pressure raises the barrier. Under biaxial strain the crystal is a film on the named plane with a free face, and under uniaxial stress a bar along the named direction with free sides, both by linear elasticity. Slopes are for the printed orientation under each equivalent plane or direction. The series takes at each sign the one that lowers the energy most, as if the defect could turn, and does so for the form and the saddle separately, so it gives the easiest copy of this hop, which needn't be enough for long-range travel. The barrier's slopes hold only while a strain splits the lowest form's orientations by less than kT.", "notes": ["In its lowest form the added Ta has taken a site of B, and the lattice nearby has made room for the B that it ousted.", "This charge needn't be the stable one at a given Fermi level.", "The series changes the barrier by more than the margin at which the search met another saddle on this path and another form. No such rival was strained, so at the larger strains this needn't be the barrier to travel.", "At a biaxial strain of +1% in r²SCAN, the saddle may have changed its form, as an atom moved 0.22 Å and its energy is 37 meV lower than the stresses account for."], "host_crystal": {"space_group": "F-43m", "a_b_c_Å": {"r²SCAN": [3.61, 3.61, 3.61], "HSE06": [3.596, 3.596, 3.596], "PBEsol": [3.606, 3.606, 3.606]}, "volume_per_atom_Å3": {"r²SCAN": 5.88, "HSE06": 5.81, "PBEsol": 5.86}, "bulk_modulus_GPa": {"r²SCAN": 390, "HSE06": 404, "PBEsol": 386}, "elastic_constants_in_r²SCAN_GPa": {"C11": 823, "C12": 174, "C44": 467}, "band_gap_eV": {"r²SCAN": 5.0, "HSE06": 5.8, "PBEsol": 4.29}, "gap_under_pressure_meV_per_GPa": {"r²SCAN": 3.3, "HSE06": 3.3, "PBEsol": 2.7}}, "lowest_form": {"charge": 2, "net_spin_μB": 1, "structure_in_r²SCAN": {"point_group_within_0.04_Å": "1", "in_words": "One Ta has 4 N at 1.84 to 1.96 Å, 1 B at 2.21 Å, 1 B at 2.36 Å and 4 B at 2.55 to 2.67 Å, and lies 0.31 Å from a site of B, which in the perfect crystal has 4 neighbours at a mean 1.56 Å. One B lies between the sites, with 2 N at 1.37 to 1.41 Å and 1 B at 1.50 Å. One B lies between the sites, with 2 N at 1.43 to 1.47 Å and 1 B at 1.50 Å. A site of B, which in the perfect crystal has 4 neighbours at a mean 1.56 Å, is empty, with 4 N at 1.70 to 1.93 Å from its middle. The host's other largest moves are N by 0.64 Å and N by 0.37 Å. The largest moments, in μB, are 0.36 on Ta and 0.18 on B.", "nearest_atoms_Å": ["B 0.44 -0.39 0.75", "B 0.35 -0.25 -0.74", "Ta -1.25 1.08 -0.01", "N -0.39 0.38 1.54", "N 1.40 -1.37 1.07", "N 1.49 0.52 -1.13", "N -0.49 -1.39 -1.12", "N -2.47 0.26 -1.12", "N -0.31 2.40 -1.05", "N -2.29 2.38 1.02", "B 0.52 1.45 -1.96", "B -1.42 -0.52 -2.01", "B -1.41 -0.51 2.08", "B -3.25 -0.51 -0.03"]}, "Bader_charges_and_volumes_in_r²SCAN": "Ta +2.33 e and 9.3 Å³; B +1.15 e and 3.6 Å³; B +1.61 e and 2.6 Å³; the perfect host's B +2.26 e and 1.5 Å³; the perfect host's N -2.26 e and 10.3 Å³", "elastic_dipole_eV": {"r²SCAN": [53.7, 49.7, 87.0, 1.0, 1.4, 7.4], "HSE06": [54.7, 49.8, 87.7, 1.9, 0.8, 7.4], "PBEsol": [52.4, 47.7, 82.8, 2.2, 0.5, 7.5]}, "relaxation_volume_Å3": {"r²SCAN": 26.0, "HSE06": 25.4, "PBEsol": 25.3}, "relaxation_volume_with_the_Fermi_level_at_the_conduction_band_Å3": {"r²SCAN": 27.1, "HSE06": 26.5, "PBEsol": 26.2}}, "saddle": {"charge": 2, "net_spin_μB": 1, "structure_in_r²SCAN": {"point_group_within_0.04_Å": "1", "in_words": "One Ta lies between the sites, with 4 B at 1.95 to 2.11 Å, 6 N at 1.95 to 2.11 Å and 1 B at 2.78 Å. One B has 2 N at 1.37 to 1.41 Å and 1 Ta at 1.97 Å, and lies 0.62 Å from a site of B, which in the perfect crystal has 4 neighbours at a mean 1.56 Å. The host's other largest moves are B by 0.61 Å, B by 0.54 Å, N by 0.44 Å and N by 0.39 Å. The largest moments, in μB, are 0.36 on Ta and 0.15 on B.", "nearest_atoms_Å": ["B 0.63 0.68 -0.33", "Ta -0.63 -0.68 0.33", "N 1.10 1.42 -1.39", "N 1.33 -0.26 0.44", "N -0.82 1.38 0.58", "B 0.09 -1.90 1.68", "N -1.07 -0.59 -1.57", "N -0.75 -2.63 0.75", "B -2.13 -1.32 -0.82", "N -0.87 -0.50 2.41", "N -2.72 -0.50 0.47", "B -1.82 0.54 1.57", "B 0.03 -1.43 -2.26"]}, "Bader_charges_and_volumes_in_r²SCAN": "Ta +1.75 e and 9.0 Å³; B +1.85 e and 2.4 Å³", "elastic_dipole_eV": {"r²SCAN": [69.9, 66.3, 64.1, -10.7, 13.0, 12.2], "HSE06": [68.6, 65.5, 64.5, -13.4, 16.3, 14.8], "PBEsol": [64.6, 62.8, 61.4, -13.8, 16.0, 15.3]}, "relaxation_volume_Å3": {"r²SCAN": 27.4, "HSE06": 26.2, "PBEsol": 26.1}, "relaxation_volume_with_the_Fermi_level_at_the_conduction_band_Å3": {"r²SCAN": 28.5, "HSE06": 27.3, "PBEsol": 27.0}}, "hop": {"largest_moves_between_its_ends": "B by (0.6, 0.0, 0.0) Å and B by (-0.4, 0.5, 0.1) Å", "barrier_eV": {"r²SCAN": 2.39, "HSE06": 2.4, "PBEsol": 2.1}, "migration_dipole_eV": {"r²SCAN": [6.5, 2.9, 0.7, -10.7, 13.0, 12.2], "HSE06": [4.5, 1.5, 0.5, -13.4, 16.3, 14.8], "PBEsol": [3.7, 1.9, 0.5, -13.8, 16.0, 15.3]}, "migration_volume_Å3": {"r²SCAN": 1.4, "HSE06": 0.9, "PBEsol": 0.8}, "slopes_of_the_barrier": {"meV_per_%_of_biaxial_strain": {"(0 0 1)": {"r²SCAN": -91, "HSE06": -58, "PBEsol": -54}, "(0 1 0)": {"r²SCAN": -60, "HSE06": -44, "PBEsol": -33}, "(1 0 0)": {"r²SCAN": -9, "HSE06": 0, "PBEsol": -7}}, "meV_per_%_of_strain_under_uniaxial_stress": {"[1 1 0]": {"r²SCAN": -167, "HSE06": -176, "PBEsol": -179}, "[1 -1 0]": {"r²SCAN": 75, "HSE06": 117, "PBEsol": 124}, "[1 0 -1]": {"r²SCAN": 99, "HSE06": 139, "PBEsol": 142}, "[0 1 1]": {"r²SCAN": 101, "HSE06": 133, "PBEsol": 133}, "[0 1 -1]": {"r²SCAN": -110, "HSE06": -133, "PBEsol": -140}, "[1 0 1]": {"r²SCAN": -159, "HSE06": -183, "PBEsol": -175}}}, "classical_rates_with_an_assumed_prefactor_of_1e13_per_s": {"at_400_°C": {"log10_of_hops_per_s": {"r²SCAN": -4.9, "HSE06": -5.0, "PBEsol": -2.8}, "factor_at_1_GPa_of_pressure": {"r²SCAN": 0.86, "HSE06": 0.91, "PBEsol": 0.91}, "range_of_the_methods_in_decades": 2.2}}}, "agreement_of_the_methods": "Each of the defect's volumes and slopes has 3 methods. Of the 14 that aren't close to zero, they agree on every sign, and their range is a median 23% of the largest size.", "series_in_r²SCAN": {"hydrostatic_pressure": {"volume_change_%": [-1.5, 0.0, 1.5], "pressure_GPa": [6.04, 0.0, -5.69], "lowest_form": {"mean_distance_from_Ta_to_its_4_nearest_N_Å": [1.903, 1.909, 1.916]}, "saddle": {"mean_distance_from_Ta_to_its_6_nearest_N_Å": [2.033, 2.042, 2.053]}, "barrier_eV": [2.437, 2.394, 2.302]}, "biaxial_strain_on_(0 0 1)_unless_another_is_named": {"strain_%": [-2.0, -1.0, 0.0, 1.0, 2.0], "stress_GPa": [-19.91, -9.59, 0.0, 8.9, 17.17], "volume_change_per_unit_strain": 1.58, "lowest_form": {"plane": ["(0 0 1)", "(0 0 1)", null, "(0 1 0)", "(0 1 0)"], "mean_distance_from_Ta_to_its_4_nearest_N_Å": [1.896, 1.903, 1.909, 1.918, 1.927]}, "saddle": {"plane": ["(1 0 0)", "(1 0 0)", null, "(0 0 1)", "(0 0 1)"], "mean_distance_from_Ta_to_its_6_nearest_N_Å": [2.023, 2.033, 2.042, 2.055, 2.065]}, "barrier_eV": [3.144, 2.75, 2.394, 2.421, 2.452]}, "uniaxial_stress_along_[1 1 0]_unless_another_is_named": {"strain_%": [-1.0, 0.0, 1.0], "stress_GPa": [-9.6, 0.0, 8.99], "volume_change_per_unit_strain": 0.79, "lowest_form": {"direction": ["[1 -1 0]", null, "[1 0 1]"], "mean_distance_from_Ta_to_its_4_nearest_N_Å": [1.907, 1.909, 1.914]}, "saddle": {"direction": ["[0 1 1]", null, "[1 1 0]"], "mean_distance_from_Ta_to_its_6_nearest_N_Å": [2.038, 2.042, 2.047]}, "barrier_eV": [2.513, 2.394, 2.341]}}, "run_times": ["r²SCAN relaxation and search for lower states of the perfect supercell, in the DFT code (256 atoms): 100 s on 8 vCPUs (AMD EPYC).", "r²SCAN relaxation and search for lower states, in the DFT code (257 atoms): 406 s on 8 vCPUs (AMD EPYC 9755).", "r²SCAN relaxations and searches for lower states under strain of the perfect supercell, in the DFT code, 8 runs (256 atoms): 153 to 431 s each on 8 vCPUs (AMD EPYC).", "r²SCAN relaxations and searches for lower states under strain, in the DFT code (257 atoms): 2,623 s on 8 vCPUs (AMD EPYC 9755).", "r²SCAN saddle search and search for lower states, in the DFT code (257 atoms): 2,640 s on 8 vCPUs (Intel Xeon).", "r²SCAN saddle searches and searches for lower states under strain, in the DFT code (257 atoms): 10,365 s on 8 vCPUs (AMD EPYC 9755).", "HSE06 relaxation and search for lower states of the perfect supercell, in the DFT code (256 atoms): 29 s on one H200.", "HSE06 relaxation and search for lower states, in the DFT code (257 atoms): 41 s on one H100.", "HSE06 saddle search and search for lower states, in the DFT code (257 atoms): 98 s on one H100.", "PBEsol relaxation and search for lower states of the perfect supercell, in the DFT code (256 atoms): 63 s on 8 vCPUs (AMD EPYC).", "PBEsol relaxation and search for lower states, in the DFT code (257 atoms): 184 s on 8 vCPUs (AMD EPYC 9755).", "PBEsol saddle search and search for lower states, in the DFT code (257 atoms): 1,678 s on 8 vCPUs (AMD EPYC 9755)."]}